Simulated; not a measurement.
{"formula": "PdF3", "space_group": "P321", "property": "electronic permittivity and Born charges", "method": {"name": "HSE06 perturbation theory, with the ions held, on the structure from r²SCAN", "program": "dft", "known_error": "In our tests of HSE06 on 15 magnetic insulators, beside four in which it gave no value or didn't finish, the electronic permittivity was typically 6% from the measured one, and no crystal's mean error was much over 10%, except in two compounds of Eu, whose values were 20 and 51% too high, but no tested crystal had a moment on a 4d or 5d metal."}, "notes": ["HSE06, or a U, can also open a gap in a crystal that is really a metal, and an insulator's response then doesn't apply to it.", "The remaining notes are on the crystal's structure and ground state.", "A real form can lie above another if it is made at high pressure or temperature. DFT can also misrank two forms, as r²SCAN puts rutile above anatase, and hcp Co above bcc.", "Without a U, r²SCAN can turn an insulating oxide or halide with moments into a metal.", "r²SCAN can give a metal moments that are too large, or that the real one lacks, and can choose the wrong order."], "caution": "Some of these results are doubtful; see the notes after them.", "structure": {"cell": {"a": 5.213, "c": 7.256}, "sites": [["Pd", "1a", 0, 0, 0], ["Pd", "2d", "1/3", "2/3", 0.3424], ["F", "3f", 0.6252, 0, 0.5], ["F", "6g", 0.0641, 0.3406, 0.1847]], "relaxed_in": "r²SCAN", "starting_structure": "a calculated one from the Materials Project"}, "values": {"electronic_permittivity": null, "refractive_index": null, "principal_refractive_indices": null, "birefringence": null, "reflectance_below_the_gap": null, "electronic_polarisability_Å3_per_formula_unit": null, "electronic_permittivity_tensor": null, "born_charges_e": null}, "ground_state": {"method": "r²SCAN", "program": "dft", "energy_above_hull_meV_per_atom": 69, "magnetic_order": "ferrimagnetic"}, "notes_on_the_results": {"notes": ["No permittivity is given. In HSE06 this magnet came out with no gap, or almost none. Its states weren't searched in that functional, so that needn't be the lowest.", "The crystal has no gap in r²SCAN, and a separate run found one of 0.22 eV in HSE06. That gap is from a start with the d or f orbitals filled another way, which ends 4 meV per atom below the usual start, with no atom moved. A run from such a start needn't keep the magnetic order.", "The remaining notes are on the crystal's structure and ground state.", "The crystal lies 69 meV per atom above another structure of this formula, one from our own calculations in space group R-3.", "The Pd ions lie on a symmetry axis and, by a rough count from the net moment, may have their d level partly filled. Uniform strains that split it led to no clearly lower state, but no run started from a Jahn–Teller distortion that alternates from ion to ion. So r²SCAN could have missed a gap that needs such a distortion, or an order of the orbitals or charges."]}, "run_times": {"this_property": ["HSE06 single point (12 atoms, 75 k-points, spin-polarised): 2.0 min on 16 vCPUs (AMD EPYC)."]}}